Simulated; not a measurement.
{"formula": "OsSb2", "space_group": "Pnnm", "property": "relaxed structure and ground state", "method": {"name": "vdW-DF2", "program": "VASP 6.6.1", "in_general": "The crystal is relaxed with density functional theory in VASP, a plane-wave PAW code, using vdW-DF2, a nonlocal van der Waals functional, with spin. DFT starts from a learned potential's guess (PET-MAD or PET-OMat) where that lies near the starting structure, and from the starting structure too where the guess goes far. A few collinear magnetic orders are tried wherever a moment survives, and the relaxation keeps the starting symmetry unless such an order lowers it. All this is at 0 K, for perfectly ordered crystals, without zero-point energy, spin–orbit coupling or a Hubbard U. VASP gives the energies, forces and stresses, and our own optimiser moves the atoms and the cell, with the stress corrected for the finite cutoff."}, "values": {"volume_Å3_per_atom": 24.45, "density_g_per_cm3": 9.82, "formation_energy_eV_per_atom": 0.152, "band_gap_eV": 0.27, "least_direct_gap_eV": 0.56, "magnetic_order": "none"}, "structure": {"cell": {"a": 6.159, "b": 6.982, "c": 3.412}, "sites": [["Os", "2a", 0, 0, 0], ["Sb", "4g", 0.1836, 0.3594, 0]], "relaxed_in": "vdW-DF2", "starting_structure": "a measured one from the Crystallography Open Database", "before_relaxation": {"space_group": "Pnnm", "cell": {"a": 5.938, "b": 6.696, "c": 3.204}, "sites": [["Os", "2a", 0, 0, 0], ["Sb", "4g", 0.1804, 0.3589, 0]]}}, "measured": ["Measured at 298 K: a = 5.938 Å, b = 6.696 Å and c = 3.204 Å (Bugaris et al., Inorganic Chemistry, 2014; COD 4340967). The relaxed volume is 15.2% larger. In the measured cell, the relaxed fractional coordinates put every atom within 0.02 Å of its measured place."], "notes_on_the_results": {"notes": ["Relaxed OsSb₂: space group Pnnm, 6 atoms in the primitive cell, 24.45 Å³ per atom, 9.82 g/cm³", "Neighbours: Os has 6 Sb (2 at 2.75 and 4 at 2.77 Å) [octahedron, angles 76 to 104°]. Sb has 3 Os (1 at 2.75 and 2 at 2.77 Å) and 1 Sb at 2.99 Å. The shortest Os–Os distance is 3.41 Å.", "Formation energy: 0.152 eV per atom, from hcp Os (space group P6_3/mmc) and rhombohedral Sb (space group R-3m).", "Magnetism: no moments survive from a start with parallel spins.", "Band gap (vdW-DF2): 0.27 eV, indirect, from the zone-boundary point k = (0.5, 0.5, 0.5) to a point near k = (0.5, 0.5, 0.3). The least direct gap is 0.56 eV, at a point near k = (0.5, 0.5, 0.31). Here k is in the reciprocal axes of the conventional cell."]}, "run_times": {"this_calculation": ["VASP, vdW-DF2 single point, 3 runs (6 atoms): from 44 s (144 k-points) to 75 s (192 k-points) on 16 vCPUs (AMD EPYC), summing to 3.0 min.", "The learned potential PET-OMat, finite-difference Hessian to precondition DFT's relaxation (6 atoms): 5 s on 4 vCPUs (AMD EPYC).", "VASP, vdW-DF2 relaxation (6 atoms, 72 k-points, 3 steps): 2.0 min on 16 vCPUs (Intel Xeon).", "VASP, vdW-DF2 single point with band energies (6 atoms, 144 k-points, bands at 234 k-points): 3.3 min on 16 vCPUs (AMD EPYC).", "Together these used 2.2 vCPU-hours."]}}